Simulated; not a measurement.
{"formula": "La3AgSiSe7", "space_group": "P6_3", "property": "infrared spectrum", "method": {"name": "r²SCAN, from the harmonic vibrations at Γ and the Born charges", "program": "dft", "known_error": "In our tests of r²SCAN on 200 measured infrared and Raman lines of 41 crystals, half of the frequencies were within 1.6% and nine in ten within 7%, soft ones worst, but no intensity was compared with a measurement."}, "notes": ["By symmetry, the optical modes are 12E2, seen in Raman spectra alone; 11A + 11E1, seen in both Raman and infrared spectra; and 12B, seen in neither.", "Only a few kinds of bond are examined in naming a mode's motion, so it may also stretch others.", "The lines are at their harmonic, transverse frequencies. Stability away from Γ wasn't calculated. Intensities are areas, averaged over directions and for a mole of the formula as it's written. A relative one has the largest as 100, and is null where symmetry forbids the line. Brackets give the direction of the field that is absorbed. Only the main shares of the kinetic energy are given.", "The remaining notes are on the crystal's structure and ground state.", "r²SCAN puts Cu's and Ag's filled d levels too high, so such a compound's gap is typically 0.6 to 1.1 eV too narrow, and can close."], "caution": "Some of these results are doubtful; see the notes after them.", "structure": {"cell": {"a": 10.9, "c": 6.103}, "sites": [["Ag", "2a", 0, 0, 0], ["La", "6c", 0.1247, 0.3578, 0.4606], ["Si", "2b", "1/3", "2/3", 0.8696], ["Se", "2b", "1/3", "2/3", 0.2381], ["Se", "6c", 0.0916, 0.266, 0.9745], ["Se", "6c", 0.1125, 0.5884, 0.7249]], "relaxed_in": "r²SCAN", "starting_structure": "a measured one from the Crystallography Open Database"}, "values": {"infrared_active_lines": 22, "strongest_line_cm-1": 392, "its_intensity_km_per_mol": 640, "total_intensity_km_per_mol": 3368, "highest_polar_longitudinal_frequency_cm-1": 447, "lines": [{"frequency_cm-1": 34, "symmetry": "A (∥ c)", "relative_intensity": 0, "raman_active": true, "kinetic_energy": "Ag 82%"}, {"frequency_cm-1": 45, "symmetry": "A (∥ c)", "relative_intensity": 0, "raman_active": true, "kinetic_energy": "La 62%, Se 32%"}, {"frequency_cm-1": 63, "symmetry": "E2", "relative_intensity": null, "raman_active": true, "kinetic_energy": "Se 52%, La 24%, Ag 20%"}, {"frequency_cm-1": 64, "symmetry": "E1 (⊥ c)", "relative_intensity": 0, "raman_active": true, "kinetic_energy": "La 65%, Se 33%"}, {"frequency_cm-1": 70, "symmetry": "E2", "relative_intensity": null, "raman_active": true, "kinetic_energy": "La 38%, Se 35%, Ag 26%"}, {"frequency_cm-1": 71, "symmetry": "B", "relative_intensity": null, "raman_active": false, "kinetic_energy": "Se 55%, La 39%", "motion": "shifts SiSe₄ groups"}, {"frequency_cm-1": 76, "symmetry": "E1 (⊥ c)", "relative_intensity": 0, "raman_active": true, "kinetic_energy": "Ag 44%, Se 41%"}, {"frequency_cm-1": 78, "symmetry": "E2", "relative_intensity": null, "raman_active": true, "kinetic_energy": "La 62%, Se 28%"}, {"frequency_cm-1": 79, "symmetry": "B", "relative_intensity": null, "raman_active": false, "kinetic_energy": "La 75%, Se 24%"}, {"frequency_cm-1": 83, "symmetry": "B", "relative_intensity": null, "raman_active": false, "kinetic_energy": "Ag 98%"}, {"frequency_cm-1": 86, "symmetry": "E1 (⊥ c)", "relative_intensity": 11, "raman_active": true, "kinetic_energy": "Se 60%, La 37%"}, {"frequency_cm-1": 87, "symmetry": "A (∥ c)", "relative_intensity": 0, "raman_active": true, "kinetic_energy": "Se 86%"}, {"frequency_cm-1": 91, "symmetry": "E2", "relative_intensity": null, "raman_active": true, "kinetic_energy": "La 55%, Se 43%"}, {"frequency_cm-1": 97, "symmetry": "E1 (⊥ c)", "relative_intensity": 28, "raman_active": true, "kinetic_energy": "Se 71%, La 23%"}, {"frequency_cm-1": 102, "symmetry": "E2", "relative_intensity": null, "raman_active": true, "kinetic_energy": "Se 51%, La 44%"}, {"frequency_cm-1": 104, "symmetry": "B", "relative_intensity": null, "raman_active": false, "kinetic_energy": "La 68%, Se 31%"}, {"frequency_cm-1": 109, "symmetry": "E2", "relative_intensity": null, "raman_active": true, "kinetic_energy": "Se 68%, La 26%"}, {"frequency_cm-1": 113, "symmetry": "E1 (⊥ c)", "relative_intensity": 16, "raman_active": true, "kinetic_energy": "Se 55%, La 42%"}, {"frequency_cm-1": 117, "symmetry": "B", "relative_intensity": null, "raman_active": false, "kinetic_energy": "Se 66%, La 34%"}, {"frequency_cm-1": 121, "symmetry": "A (∥ c)", "relative_intensity": 85, "raman_active": true, "kinetic_energy": "La 53%, Se 46%"}, {"frequency_cm-1": 124, "symmetry": "A (∥ c)", "relative_intensity": 3, "raman_active": true, "kinetic_energy": "Se 54%, La 46%"}, {"frequency_cm-1": 125, "symmetry": "E1 (⊥ c)", "relative_intensity": 18, "raman_active": true, "kinetic_energy": "Se 69%, La 29%"}, {"frequency_cm-1": 127, "symmetry": "E2", "relative_intensity": null, "raman_active": true, "kinetic_energy": "Se 93%"}, {"frequency_cm-1": 128, "symmetry": "B", "relative_intensity": null, "raman_active": false, "kinetic_energy": "Se 60%, La 38%"}, {"frequency_cm-1": 132, "symmetry": "E1 (⊥ c)", "relative_intensity": 49, "raman_active": true, "kinetic_energy": "Se 70%, La 29%"}, {"frequency_cm-1": 134, "symmetry": "A (∥ c)", "relative_intensity": 8, "raman_active": true, "kinetic_energy": "Se 92%"}, {"frequency_cm-1": 138, "symmetry": "E2", "relative_intensity": null, "raman_active": true, "kinetic_energy": "Se 76%, La 23%"}, {"frequency_cm-1": 141, "symmetry": "E2", "relative_intensity": null, "raman_active": true, "kinetic_energy": "Se 92%"}, {"frequency_cm-1": 143, "symmetry": "B", "relative_intensity": null, "raman_active": false, "kinetic_energy": "Se 76%, La 22%"}, {"frequency_cm-1": 146, "symmetry": "E1 (⊥ c)", "relative_intensity": 90, "raman_active": true, "kinetic_energy": "Se 83%"}, {"frequency_cm-1": 146, "symmetry": "A (∥ c)", "relative_intensity": 10, "raman_active": true, "kinetic_energy": "La 64%, Se 34%"}, {"frequency_cm-1": 147, "symmetry": "B", "relative_intensity": null, "raman_active": false, "kinetic_energy": "Se 88%"}, {"frequency_cm-1": 167, "symmetry": "A (∥ c)", "relative_intensity": 3, "raman_active": true, "kinetic_energy": "Se 96%"}, {"frequency_cm-1": 167, "symmetry": "B", "relative_intensity": null, "raman_active": false, "kinetic_energy": "Se 98%", "motion": "stretches Ag–Se"}, {"frequency_cm-1": 172, "symmetry": "E2", "relative_intensity": null, "raman_active": true, "kinetic_energy": "Se 80%"}, {"frequency_cm-1": 175, "symmetry": "E1 (⊥ c)", "relative_intensity": 24, "raman_active": true, "kinetic_energy": "Se 85%"}, {"frequency_cm-1": 180, "symmetry": "B", "relative_intensity": null, "raman_active": false, "kinetic_energy": "Se 89%", "motion": "bends SiSe₄ groups"}, {"frequency_cm-1": 181, "symmetry": "A (∥ c)", "relative_intensity": 10, "raman_active": true, "kinetic_energy": "Se 88%"}, {"frequency_cm-1": 198, "symmetry": "E2", "relative_intensity": null, "raman_active": true, "kinetic_energy": "Se 66%, Ag 32%", "motion": "stretches Ag–Se"}, {"frequency_cm-1": 200, "symmetry": "E1 (⊥ c)", "relative_intensity": 1, "raman_active": true, "kinetic_energy": "Se 65%, Ag 33%", "motion": "stretches Ag–Se"}, {"frequency_cm-1": 220, "symmetry": "B", "relative_intensity": null, "raman_active": false, "kinetic_energy": "Se 99%", "motion": "stretches Si–Se symmetrically"}, {"frequency_cm-1": 221, "symmetry": "A (∥ c)", "relative_intensity": 0, "raman_active": true, "kinetic_energy": "Se 99%", "motion": "stretches Si–Se symmetrically"}, {"frequency_cm-1": 392, "symmetry": "E1 (⊥ c)", "relative_intensity": 100, "raman_active": true, "kinetic_energy": "Si 83%, Se 17%", "motion": "stretches Si–Se antisymmetrically"}, {"frequency_cm-1": 403, "symmetry": "E2", "relative_intensity": null, "raman_active": true, "kinetic_energy": "Si 82%, Se 17%", "motion": "stretches Si–Se antisymmetrically"}, {"frequency_cm-1": 435, "symmetry": "A (∥ c)", "relative_intensity": 68, "raman_active": true, "kinetic_energy": "Si 84%, Se 16%", "motion": "stretches Si–Se antisymmetrically"}, {"frequency_cm-1": 441, "symmetry": "B", "relative_intensity": null, "raman_active": false, "kinetic_energy": "Si 84%, Se 15%", "motion": "stretches Si–Se antisymmetrically"}]}, "ground_state": {"method": "r²SCAN", "program": "dft", "energy_above_hull_meV_per_atom": 0, "magnetic_order": "none"}, "notes_on_the_results": {"notes": ["The second strongest line, at 146 cm⁻¹, is 90% as strong as the strongest, so a small error could make them change places.", "The Born charges, as means over directions and each element's atoms, are 0.55 for Ag, 4.22 for La, 2.73 for Si and −2.28 for Se. A line's dipole needn't follow from the mean Born charges, since their principal values run from 3.42 to 5.03 for La and from −2.95 to −1.60 for Se.", "The remaining notes are on the crystal's structure and ground state.", "Its volume ends 8% larger than in the measured structure from which it began, which is beyond the usual error."]}, "run_times": {"this_property": ["r²SCAN DFPT Γ-point phonons, permittivity and Born charges with their ground state (24 atoms, 45 k-points, further k-points of its own for the field's response): 3.1 min on 16 vCPUs (AMD EPYC)."]}}